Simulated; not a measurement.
{"formula": "Ni2Rh", "space_group": "C2/c", "property": "plasma frequency and Fermi velocity", "method": {"name": "r²SCAN", "program": "The DFT code and BoltzTraP2 26.3.1", "known_error": "In our tests on 28 metals, its plasma frequencies missed the measured ones by 13% in the median and were mostly too high, most of all in the magnets Fe and FeSn, at 1.7 and 2.6 times the measured."}, "notes": ["BoltzTraP2 interpolated the bands from 2114 irreducible k-points. The sums over the Fermi surface are at 300 K, without spin–orbit coupling. The plasma frequency is Drude's, unscreened. All electrons are taken to have one mean free path λ, which isn't calculated. Correlations that make electrons heavier are left out.", "These are the figures of the magnetic order that is given, and can change much with that order.", "The remaining notes are on the crystal's structure and ground state.", "r²SCAN can give a metal moments that are too large, or that the real one lacks, and can choose the wrong order."], "caution": "The crystal's structure or ground state is in some doubt; see the notes after the results.", "values": {"plasma_frequency_eV": 5.31, "rms_fermi_velocity_1e5_m_per_s": 3.89, "resistivity_times_mean_free_path_1e-16_ohm_m2": 8.09, "lowest_plasma_frequency_eV": 5.04, "highest_plasma_frequency_eV": 5.58, "resistivity_times_mean_free_path_along_best_axis_1e-16_ohm_m2": 6.72, "resistivity_times_mean_free_path_along_worst_axis_1e-16_ohm_m2": 9.2, "spin_polarisation_of_current_percent": 23}, "structure": {"cell": {"a": 4.424, "b": 7.653, "c": 4.458, "beta": 109.85}, "sites": [["Ni", "4e", 0, 0.0816, 0.25], ["Ni", "4e", 0, 0.7523, 0.25], ["Rh", "4e", 0, 0.4112, 0.25]], "relaxed_in": "r²SCAN", "starting_structure": "a calculated one from the Alexandria database"}, "ground_state": {"method": "r²SCAN", "program": "dft", "energy_above_hull_meV_per_atom": 4, "magnetic_order": "ferromagnetic"}, "notes_on_the_results": {"notes": ["The plasma frequency is 5.58 eV at 3° from [101], 5.29 along b and 5.04 at 2° from [10−1], with a root mean square of 5.31.", "The resistivity times λ is 6.72 × 10⁻¹⁶ Ω m² at 4° from the normal to the ab plane, 8.82 at 4° from a and 9.20 along b, with a harmonic mean of 8.09.", "The mean plasma frequency is 4.17 eV for the majority spin and 3.29 eV for the minority spin, which add in squares. In these sums the two spins have 0.16 and 0.68 states per eV and atom, with root-mean-square velocities of 6.91 and 2.69 × 10⁵ m/s. With one relaxation time, the current's spin polarisation is 23%, in favour of the majority spin.", "The remaining notes are on the crystal's structure and ground state.", "The ground state leaves out spin–orbit coupling, which is strong on Rh, and can change or remove the moments, and with them the order and any gap."]}, "run_times": {"this_property": ["r²SCAN single point with band energies, 9 runs (6 atoms, 11×11×11 k-mesh, spin-polarised): from 24 s (bands at 529 k-points) to 51 s (bands at 528 k-points) on 16 vCPUs (Intel Xeon), summing to 5.5 min.", "BoltzTraP2, band interpolation and Boltzmann transport, 3 runs (6 atoms): from 27 s (16 bands, 286 irreducible k-points) to 62 s (17 bands, 2,114 irreducible k-points) on 4 vCPUs (AMD EPYC), summing to 2.0 min.", "Together these used 96 vCPU-minutes."]}}